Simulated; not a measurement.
{"fragment": "Si2H6", "formula": "Si2H6", "covered_by": "F*, 12 in the cell, or 11.9 a nm²", "face": "Rh(111)", "about": "Part of a network of reactions for the thermal atomic layer deposition of Rh on itself. The slab was cut from the crystal at rev-vdW-DF2's lattice (a = 3.811 Å), and is 6.6 Å thick, with its lowest 50% of atoms held. In rev-vdW-DF2's tests of this slab with Cl, CO and an adatom, a finer k-mesh than the energies' moved an energy of adsorption by up to 0.01 eV (0.6%), a wider cell (where the site was the same) by 0.04 eV (2.1%), and more held layers by 0.06 eV (3.0%), where the percentages are of those energies' mean size. The clean slab has no moment in rev-vdW-DF2, but r²SCAN+rVV10 has a magnetic state that is 3 meV an atom lower, which isn't used.", "method": "Plane-wave PAW DFT in our DFT code. rev-vdW-DF2 made the structures and vibrations, from starts that learned potentials proposed, and r²SCAN+rVV10, optB88-vdW and RPBE are single points on those structures. optB88-vdW is close kin to rev-vdW-DF2, so their agreement shows little. RPBE has no dispersion, so it binds large fragments too weakly, to the slab and to each other. A star marks what is adsorbed. Energies are electronic, with no zero-point energy unless they say so. PET-MAD ran with D3 dispersion. The slab is Rh64, with its lowest 32 atoms held, in a cell of 1.01 nm² by 25 Å, with a dipole correction. Its k-mesh is 2×2 shifted for structures and 3×3 shifted for energies, which are extrapolated from a Gaussian smearing of 0.2 eV. Each energy had a search for lower electronic states. rev-vdW-DF2's also tested for a magnet, and the other methods have spin only where it found one. In a bond or a structure the slab's atoms are marked (s) and the layer's (l), and z is from the slab's highest atom under the layer alone. Atoms count as bonded within 1.22 times the sum of their covalent radii plus 0.1 Å, and hollows of different stacking aren't told apart. Wavenumbers are with the slab held still, so by the reduced mass the stretch of a bond to one of its atoms is too low, by up to about half where that atom is much the lighter. The layer is held still too, so the stretch of a heavy atom's bond to one of its light atoms can be several times too low. The layer's copies are spectators, and whatever the equation names is added to them. Every structure has that same count, which stay whole on the slab but are arranged anew, and its energy is taken against the layer alone, as its own search arranged it, which needn't be the lowest way. What is added can squeeze the spectators into the rest of a small cell, which can cost more than on a wide face at this coverage. Only a metal atom that is added, bare or in a complex, may bond to spectators, and not if one of its ligands is their like. Any other bond to one counts as another species, and so as another step. Whether such a layer would form, or last at a process's temperature, isn't tested here.", "the_layer_alone_in_rev-vdW-DF2": {"copies_by_their_bonds": {"F to 2 Rh": 6, "F to 1 Rh": 4, "F to 3 Rh": 2}}, "known_errors": ["Against 9 binding energies of H, O and small molecules on Ru, Rh and Ir, derived from measurements, the mean absolute error was 0.33 eV (29% of the mean size) in rev-vdW-DF2, 0.49 (43%) in r²SCAN+rVV10, 0.33 (29%) in optB88-vdW and 0.29 (25%) in RPBE. In rev-vdW-DF2, all of them were too strong. RPBE's error is mostly that of NH₃ and two alkanes, which it binds too weakly or not at all. In rev-vdW-DF2, 7 differences between them of over 0.2 eV (0.61 on average) were 25% off, and 100% had the right sign. So rev-vdW-DF2 missed our pass mark (0.2 eV and 25%, with differences under 50% off and 85% right in sign). Trends between faces are barely tested. No measured case had a halogen, a precursor or a large ligand, or was on Mo or a compound.", "That check is of clean faces. Among spectators only two values were checked, water's binding among O on Ru and CO's barrier to burning among O on Rh (with 0.44 of a layer, against the measured 0.5), and the mean absolute error was 0.18 eV (20% of the mean size) in rev-vdW-DF2, 0.33 (37%) in r²SCAN+rVV10, 0.18 (21%) in optB88-vdW and 0.27 (30%) in RPBE. These are too few for a pass.", "A lower arrangement may exist. A fragment that is no step's reactant has seldom had such a start.", "Of 161 random states and tops on covered faces, a search twice as long from another seed found one lower by over 0.1 eV for 29 (18%), by 1.12 eV at most, and only a higher one for 25. It found one for 1 of the 2 that had none.", "In 14 random cases with no spin in the narrower cells, VASP's r²SCAN+rVV10 gave the saddles' heights over their two ends within 0.008 eV of this program's on average (1.0% of their mean size), and 0.04 eV at worst."], "search": "The learned potential PET-MAD relaxed 56 starts, and then 32 changes to the lowest. The starts brought the free molecule down onto the layer or into a hole in it, so a lower form may lie behind a barrier. Some were set aside, as a spectator rose out of contact with the slab (7 starts); it bonded to a spectator (5 starts); it broke up (3 starts). Another learned potential relaxed the lowest again. DFT relaxed 6 of the proposed structures.", "reaction": "Si2H6(g) → Si2H6*", "its_energy_eV": {"covered": {"rev-vdW-DF2": -1.01, "r²SCAN+rVV10": -1.36, "optB88-vdW": -0.92, "RPBE": 0.47, "range": "1.83 eV, 195% of their mean size (0.44 eV without RPBE)", "signs": "differ, but only by RPBE's"}}, "entrance": "PET-MAD pressed the molecule through the layer onto the slab and lifted it off in several ways, and DFT relaxed only the highest point of the lowest one or two, with the height of its centre held and springs that keep its bonds from stretching far, which can raise it. A point whose layer then moved by over 0.8 Å is passed over, so the easiest way in may be lower. It lay 1.9 Å from the slab, and at -0.17 eV against the free molecule in rev-vdW-DF2. So no clear barrier over the gas was seen, but the potential may hide one further in.", "in_rev-vdW-DF2": {"bonded": "Si to 3 Rh; H to 1 Rh (×2)", "bonds_to_the_slab_Å": {"Si1–Rh(s)": [2.48, 2.51, 3.03], "H3–Rh(s)": [1.66], "H4–Rh(s)": [1.67]}, "own_bonds_Å": {"Si1–H2": 1.49, "Si1–H3": 1.71, "Si1–H4": 1.69, "Si1–Si5": 2.39, "Si5–H6": 1.48, "Si5–H7": 1.48, "Si5–H8": 1.5}, "bader_charge_e": 0.79, "bader_charges_e": {"Si1": 1.47, "H2": -0.56, "H3": -0.29, "H4": -0.29, "Si5": 2.29, "H6": -0.59, "H7": -0.6, "H8": -0.63}, "work_function_eV": {"the_layer_alone": 8.14, "with_it": 6.86}, "wavenumbers_cm-1": "48 82 121 160 188 202 375 391 480 487 502 658 678 803 898 918 1050 1091 1573 1631 2132 2149 2196 2222", "to_the_nearest_spectators_Å": ["H3–F(l) 2.15", "H2–F(l) 2.21", "H4–F(l) 2.27"], "structure_Å": "Si1 0.00 0.00 2.12; H2 1.31 0.62 2.46; H3 -1.05 1.27 1.65; H4 0.17 -1.61 1.63; Si5 -1.24 -0.55 4.09; H6 -1.37 -2.03 4.20; H7 -2.51 0.21 4.10; H8 -0.31 -0.03 5.14; Rh(s) 1.79 1.02 -0.09; Rh(s) 0.43 -1.29 0.01; Rh(s) -0.83 1.02 0.03; F(l) -3.01 2.16 1.67; F(l) 3.27 0.22 1.50; F(l) -0.93 -3.59 1.86"}, "notes": ["On the clean face it relaxed to 2 SiH* + 4 H*."], "doubts": ["Some of these results are doubtful; see the notes after them."], "notes_on_the_results": {"doubts": ["In rev-vdW-DF2 2 of 6 starts of Si2H6* didn't stay as they were. The lowest of those became SiH3Si* + 3 H*, 4.53 eV below the given state, which may be short-lived.", "On PET-MAD 15 of 56 starts of Si2H6* broke up, so it may split where it reaches the slab, as most of those starts put it in a ready hole in the layer. Its state is only the lowest that stayed whole."]}, "run_times": ["a search for a fragment's layers with the learned potential PET-MAD (88 atoms): 1,709 s on 16 vCPUs (AMD EPYC).", "anneals by molecular dynamics, and relaxations with a learned potential, and not DFT (76 atoms): 104 s on one shared H100.", "relaxations with a learned potential, and not DFT, 2 runs (76 to 84 atoms): 1 to 2 s each on one shared H100.", "rev-vdW-DF2 relaxation of a slab in our DFT code, 10 runs (76 to 84 atoms): 58 to 619 s each on 16 vCPUs (AMD EPYC, Intel Xeon).", "rev-vdW-DF2 single point on a slab in our DFT code, with a search for lower electronic states, 7 runs (76 to 84 atoms): 35 to 1,778 s each on 16 vCPUs (AMD EPYC, Intel Xeon).", "a search for a fragment's poses with the learned potential PET-MAD (72 atoms): 198 s on 16 vCPUs (AMD EPYC).", "a search for a fragment's poses among spectators with the learned potential PET-MAD (84 atoms): 715 s on 16 vCPUs (AMD EPYC).", "r²SCAN+rVV10 single point on a slab in our DFT code, with a search for lower electronic states, 4 runs (76 to 84 atoms): 164 to 408 s each on 16 vCPUs (AMD EPYC, Intel Xeon).", "optB88-vdW single point on a slab in our DFT code, with a search for lower electronic states, 4 runs (76 to 84 atoms): 57 to 81 s each on 16 vCPUs (AMD EPYC, Intel Xeon).", "RPBE single point on a slab in our DFT code, with a search for lower electronic states, 4 runs (76 to 84 atoms): 43 to 77 s each on 16 vCPUs (AMD EPYC, Intel Xeon).", "rev-vdW-DF2 force constants of an adsorbate by finite differences in our DFT code, 2 runs (84 atoms): 318 to 905 s each on 16 vCPUs (AMD EPYC, Intel Xeon).", "rev-vdW-DF2 relaxation with a molecule's height held in our DFT code, with the learned potential PET-MAD choosing the steps (84 atoms): 247 s on 16 vCPUs (Intel Xeon)."]}